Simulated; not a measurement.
{"formula": "SrThS3", "space_group": "Pnma", "property": "spin–orbit splittings at the band edges", "method": {"name": "r²SCAN with spin–orbit coupling", "program": "dft", "known_error": "In our tests on 11 semiconductors with no atom heavier than tellurium, r²SCAN's split-off energies were typically 5% under the measured ones (in Carrier and Wei, arXiv:cond-mat/0403409), while its gaps are usually too narrow, and its spin splittings have had only one test against measurement (Sakano et al., arXiv:1205.3005)."}, "notes": ["The bands, and so the gap, were made self-consistent with spin–orbit coupling, with no atom moved.", "The crystal has an inversion, which with time reversal keeps every level twofold, so no band's spins are split.", "The remaining notes are on the crystal's structure and ground state.", "The gap in r²SCAN+rVV10 is typically 20 to 30% too narrow, by our tests."], "structure": {"cell": {"a": 7.587, "b": 4.199, "c": 15.846}, "sites": [["Sr", "4c", 0.1297, 0.25, 0.2081], ["Th", "4c", 0.2597, 0.25, 0.9551], ["S", "4c", 0.013, 0.25, 0.4037], ["S", "4c", 0.1612, 0.25, 0.7883], ["S", "4c", 0.3706, 0.25, 0.5566]], "relaxed_in": "r²SCAN+rVV10", "starting_structure": "a calculated one from the Alexandria database"}, "values": {"r²SCAN_gap_without_the_coupling_eV": 2.39, "r²SCAN_gap_with_the_coupling_eV": 2.37, "valence_top_at": "Γ", "conduction_bottom_at": "Γ", "valence_spin_splitting_meV": 0, "valence_spin_splitting_coefficient_α_eV_Å": 0, "conduction_spin_splitting_meV": 0, "conduction_spin_splitting_coefficient_α_eV_Å": 0}, "ground_state": {"method": "r²SCAN+rVV10", "program": "dft", "energy_above_hull_meV_per_atom": 25, "magnetic_order": "none"}, "notes_on_the_results": {"notes": ["Without the coupling, neither edge is a threefold level that lies clear of the other bands, so no split-off energy is given."]}, "run_times": {"this_property": ["r²SCAN single point, 2 runs (20 atoms): 20 s (24 k-points) and 37 s (80 k-points) on 4 vCPUs (Intel Xeon).", "r²SCAN single point with band energies (20 atoms, 24 k-points, bands at 44 k-points): 15 s on 16 vCPUs (Intel Xeon).", "r²SCAN single point with band energies (20 atoms, 24 k-points, bands at 4 k-points): 19 s on 4 vCPUs (Intel Xeon).", "r²SCAN+SOC single point with band energies (20 atoms, 24 k-points, with a search for the band edges over many further k-points): 60 s on 16 vCPUs (Intel Xeon).", "Together these used 25 vCPU-minutes."]}}